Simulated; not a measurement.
{"formula": "Sc6RuPd5", "space_group": "Cmmm", "property": "plasma frequency and Fermi velocity", "method": {"name": "r²SCAN", "program": "The DFT code and BoltzTraP2 26.3.1", "known_error": "In our tests on 28 metals, its plasma frequencies missed the measured ones by 13% in the median and were mostly too high, most of all in the magnets Fe and FeSn, at 1.7 and 2.6 times the measured."}, "notes": ["BoltzTraP2 interpolated the bands from 2940 irreducible k-points. The sums over the Fermi surface are at 300 K, without spin–orbit coupling. The plasma frequency is Drude's, unscreened. All electrons are taken to have one mean free path λ, which isn't calculated. Correlations that make electrons heavier are left out."], "values": {"plasma_frequency_eV": 5.27, "rms_fermi_velocity_1e5_m_per_s": 5.69, "resistivity_times_mean_free_path_1e-16_ohm_m2": 10.5, "lowest_plasma_frequency_eV": 5.11, "highest_plasma_frequency_eV": 5.44, "resistivity_times_mean_free_path_along_best_axis_1e-16_ohm_m2": 10.0, "resistivity_times_mean_free_path_along_worst_axis_1e-16_ohm_m2": 10.8}, "structure": {"cell": {"a": 4.639, "b": 13.903, "c": 6.533}, "sites": [["Sc", "4k", 0, 0, 0.2438], ["Sc", "8n", 0, 0.3363, 0.2471], ["Ru", "2b", 0.5, 0, 0], ["Pd", "2c", 0.5, 0, 0.5], ["Pd", "4i", 0, 0.1672, 0], ["Pd", "4j", 0, 0.1681, 0.5]], "relaxed_in": "r²SCAN", "starting_structure": "a calculated one from the Alexandria database"}, "ground_state": {"method": "r²SCAN", "program": "dft", "energy_above_hull_meV_per_atom": 11, "magnetic_order": "none"}, "notes_on_the_results": {"notes": ["The plasma frequency is 5.44 eV along a, 5.27 along b and 5.11 along c, with a root mean square of 5.27. On their own k-mesh, these sums have 0.58 states per eV and atom at the Fermi level.", "The resistivity times λ is 10.0 × 10⁻¹⁶ Ω m² along a, 10.8 along b and 10.8 along c, with a harmonic mean of 10.5."]}, "run_times": {"this_property": ["r²SCAN single point with band energies, 13 runs (12 atoms, 192 k-points): from 11 s (bands at 72 k-points) to 28 s (bands at 735 k-points) on 16 vCPUs (AMD EPYC), summing to 4.8 min.", "BoltzTraP2, band interpolation and Boltzmann transport, 5 runs (12 atoms, 8 bands): from 7 s (72 irreducible k-points) to 82 s (2,940 irreducible k-points) on 4 vCPUs (AMD EPYC), summing to 2.0 min.", "Together these used 85 vCPU-minutes."]}}